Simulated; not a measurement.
{"material": "amorphous B₆₈H₂₇N₅ at 1.439 g/cm³", "nominal_atomic_percent": {"B": 68.0, "H": 27.0, "N": 5.0}, "how_its_cells_were_made": "Learned potentials (NEPs) cooled 6 melts of about 122 atoms (starting temperature 1900 to 2200 K) at 4.1 to 18 K/ps, at the stated density. Of several coolings of each, the amorphous one of lowest energy was annealed by the learned potential PET-MAD. The amorphous ones were 6 from NEP89. VASP, in r²SCAN+rVV10 without spin, then relaxed each glass's atoms at 0 K. Springs hindered gas molecules from forming while it was hot. The density is an input. So fast a quench leaves far more dangling bonds than a real film has, and the composition may really crystallise or unmix.", "remarks": ["Some of these results are doubtful; see the notes after them."], "cell": "Number 1 of 4. One cell's values scatter about the glass's.", "atoms_in_the_cell": {"B": 83, "H": 33, "N": 6}, "structure": {"method": "A learned potential's quench, last relaxed in r²SCAN+rVV10 by our DFT code.", "cubic_cell_side_angstrom": 10.539, "positions_angstrom": {"B": [[9.01, 5.76, 0.3], [2.51, 0.85, 4.88], [3.07, 10.44, 2.17], [10.07, 6.12, 1.76], [7.37, 6.42, 10.1], [2.2, 1.1, 3.12], [2.47, 0.78, 7.48], [1.72, 10.08, 5.73], [7.67, 8.96, 1.01], [8.34, 0.76, 5.97], [9.4, 8.89, 1.07], [7.33, 5.23, 0.83], [8.88, 2.37, 2.49], [4.01, 10.26, 8.34], [6.68, 7.93, 0.06], [10.04, 7.83, 2.36], [8.2, 4.21, 4.26], [0.79, 0.82, 5.2], [6.54, 7.92, 1.88], [3.71, 9.07, 3.11], [1.21, 10.34, 2.27], [7.08, 6.17, 2.45], [0.76, 8.72, 3.27], [1.61, 1.44, 8.95], [8.49, 7.97, 10.27], [0.26, 0.64, 3.55], [6.68, 1.51, 4.01], [6.45, 9.52, 6.97], [8.36, 8.41, 2.55], [3.41, 0.98, 9.03], [2.42, 7.99, 3.68], [8.9, 6.64, 2.99], [3.71, 0.22, 3.85], [5.33, 8.62, 2.86], [1.62, 3.2, 8.66], [7.9, 5.86, 7.16], [6.25, 9.33, 4.08], [7.28, 6.8, 5.62], [5.85, 4.32, 4.66], [5.61, 5.82, 5.47], [1.39, 2.16, 7.24], [2.22, 8.88, 2.19], [4.41, 2.46, 8.8], [3.31, 3.82, 8.61], [9.5, 2.05, 6.09], [6.98, 0.12, 3.19], [3.09, 9.19, 4.89], [4.44, 9.22, 7.16], [8.53, 6.02, 4.49], [6.65, 1.56, 5.73], [1.41, 8.53, 4.99], [9.21, 4.79, 6.96], [0.2, 10.37, 0.9], [6.89, 3.24, 5.64], [10.07, 7.35, 0.53], [0.39, 0.61, 9.86], [5.52, 0.48, 6.56], [9.13, 6.34, 6.13], [2.42, 3.62, 7.09], [4.23, 1.36, 7.37], [2.98, 2.1, 6.42], [8.99, 9.82, 5.22], [7.96, 9.39, 3.87], [6.73, 6.11, 8.6], [6.27, 5.71, 7.12], [6.15, 6.51, 0.95], [8.4, 0.65, 4.14], [4.22, 3.23, 7.17], [7.41, 4.1, 7.16], [8.59, 5.12, 2.04], [8.61, 3.52, 5.86], [6.85, 5.66, 4.12], [2.87, 2.49, 9.72], [7.21, 8.6, 5.46], [5.55, 4.16, 6.38], [8.17, 9.71, 6.74], [5.47, 9.49, 5.54], [0.13, 9.78, 4.85], [9.39, 0.69, 0.43], [9.61, 4.89, 5.29], [5.4, 0.44, 4.59], [7.12, 0.59, 7.17], [7.48, 0.47, 1.65]], "H": [[0.16, 4.68, 4.84], [0.47, 7.39, 10.34], [0.76, 9.95, 10.28], [9.06, 10.29, 9.01], [7.21, 10.15, 0.65], [8.87, 9.22, 7.56], [2.22, 2.25, 2.81], [6.51, 2.47, 3.35], [9.06, 1.41, 8.93], [2.86, 2.63, 0.36], [0.52, 5.48, 1.9], [9.8, 7.29, 6.35], [1.93, 10.15, 7.09], [2.18, 8.25, 1.18], [5.92, 8.52, 9.89], [3.57, 4.89, 9.06], [6.95, 4.13, 0.56], [7.39, 3.53, 8.2], [6.08, 8.78, 7.87], [5.01, 3.88, 3.93], [2.96, 2.09, 5.16], [9.92, 4.52, 7.87], [9.53, 5.07, 10.03], [2.05, 4.52, 6.4], [3.62, 0.24, 1.18], [5.46, 2.46, 9.37], [8.73, 8.38, 9.18], [2.63, 6.83, 3.72], [4.63, 6.45, 5.25], [1.16, 7.66, 5.76], [5.0, 6.2, 0.85], [7.22, 1.14, 8.22], [0.77, 3.87, 9.15]], "N": [[9.51, 1.37, 3.44], [9.41, 0.6, 9.45], [0.31, 1.76, 6.23], [4.14, 8.85, 5.88], [8.43, 1.46, 1.25], [8.61, 3.75, 2.84]]}}, "density": {"method": "It's an input.", "g_per_cm3": 1.44}, "pressure": {"method": "The static pressure at that density, in r²SCAN+rVV10 by our DFT code.", "known_error": "It was within 1.5 GPa of VASP's in 19 films. It depends on the quench, and isn't a prediction of a deposited film's stress.", "gpa": -3.6}, "thermal_conductivity": {"method": "Calculated by the harmonic theory of Allen and Feldman, in r²SCAN+rVV10 without spin, by our plane-wave PAW DFT code. That relaxed the cell's atoms again at its volume, to 0.003 eV/Å, and found its force constants by perturbation theory, at 500 eV and the k-point (¼, ¼, ¼). They were interpolated to 4×4×4 wavevectors. The long-ranged forces of the Born charges are left out in this cell, where the filled and empty levels at that k-point, which may be a defect's, lie within 0.5 eV, and the levels there are smeared by 0.05 eV. A mode's diffusivity sums its couplings to the others by the heat flux, and we gave that sum's delta function a Gaussian's standard deviation of 2 meV, which is four spacings of the lower half of the modes. The modes have Bose–Einstein statistics, and the structure is frozen at every temperature. Anharmonicity, the long free paths of sound waves, any electrons' heat and a film's interfaces are left out.", "known_error": "It failed its check, and can read far too low. For 17 films of silicon nitride, silicon and carbon at room temperature, it gave a median 0.7 of the measured value, and 0.4 to 1.0 for eight in ten. It told them apart no better than one constant does. Hydrogenated silicon came out at a third of the measured value, and a bulk diamond-like carbon at under a tenth. Three carbon films read 0.8 to 1.5 at room temperature, and 0.4 to 0.9 at 100 K.", "cautions": ["Some of these results are doubtful; see the notes after them."], "at_300_k_w_per_m_k": 0.594, "along_x_y_and_z_at_300_k_w_per_m_k": [0.743, 0.557, 0.481], "by_temperature_w_per_m_k": {"100 K": 0.242, "150 K": 0.352, "200 K": 0.449, "250 K": 0.529, "300 K": 0.594, "400 K": 0.685, "500 K": 0.741, "600 K": 0.777}, "notes_on_the_results": {"cautions": ["In this cell, halving or doubling the Gaussian changes the value at 100 K by 22%."]}}, "notes_on_the_results": {"remarks": ["At this density 2 of the 6 melts ended with a large hole, or with no network that runs through the cell in all three directions, and are left out."]}, "run_times": ["r²SCAN+rVV10 relaxation, perturbation theory and Allen–Feldman sums in our DFT code (122 atoms): 444 s on 16 vCPUs (AMD EPYC)."]}